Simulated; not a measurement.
{"material": "amorphous Ga₂O₃", "defect": "In in place of Ga", "method": "These results are calculated by density functional theory, in the hybrid HSE06 unless a key names another functional. The film is modelled by 6 periodic cells, with no surface, which were chosen from 8 for a low energy and a wide gap. First the learned potential PET-MAD-S 1.6 quenched them from the melt at about 50 K/ps, with springs to keep hot anions from pairing. r²SCAN then aged each by keeping whichever of over 100 local disturbances lowered it, and r²SCAN+rVV10 relaxed it to zero stress. Plain r²SCAN then relaxed its atoms once more. Each site is a random Ga atom of a cell. The film only relaxes about the defect, and isn't melted or annealed with it, so an impurity that was there during growth may be bonded otherwise. Our plane-wave PAW DFT code relaxed each charge at fixed volume and spin, first in r²SCAN (500 eV) from distorted starts and from the neighbouring charges' structures, and then in HSE06 (450 eV) from the best of those, at the k-point (¼, ¼, ¼), with Γ too for the band edges. Spin–orbit coupling and zero-point motion are left out. Charged cells have Kumagai and Oba's correction, and vertical levels that of Gake et al., both in our own code, with the film's dielectric constants from perturbation theory in r²SCAN, at Γ in one to three of its cells.", "known_error": "In our tests, mostly on vacancies, H and main-group guests in oxides and nitrides, a site's thermodynamic level in HSE06 moved by 0.05 eV in VASP at the same structures (root mean square), by 0.2 in a cell four times as large, and by 0.2 with 60% more starts, which moved a mean of six sites by 0.1. Most hardly moved, and a few by 1 eV or more. Those starts moved HSE06's vertical levels by 0.4 eV, and formation energies in both HSE06 and r²SCAN by 0.2, apart from two sites in Si₃N₄. Where we compared them, HSE06's gaps of such cells lay from about 1.5 eV under measured ones (SiO₂ and AlN) to about 1 over (Nb₂O₅), so whether a level near an edge is in a real film's gap isn't settled.", "check_against_measurements": "In HSE06, eleven vertical levels in amorphous oxides were 0.9 eV from measured absorption, photoemission and detrapping energies (root mean square), which misses our bar of 0.6, though an absorption also has the attraction that these leave out. The error in a change was 1.2 eV, against 2.1 for predicting none. HSE06's thermodynamic levels in two silicate glasses failed against redox potentials in melts: under 80% of pairs were in order, and changes were worse than predicting none. A melt compensates each charge and these cells don't, and the errors follow the defect's charge, by about 1 eV for each unit.", "definitions": "A level is the Fermi level at which two relaxed charges are equal in energy, whatever barrier lies between them. A vertical level keeps the atoms of its first charge, and has no attraction between electron and hole. Each method's edges are its own highest filled and lowest empty levels of the same cell with nothing added. They can be tail states, and they and the film's own traps can lie on the miscoordinated atoms that a fast quench leaves. U is the level at which a charge gains an electron less that at which it loses one. It is given only at sites where every carrier is on or beside the defect, and the spin on the In changes in both steps with no bond between anions made or broken, so its mean needn't be the difference of the mean levels. A carrier counts as spread if under about half of it lies in a sphere of 15 atoms' volume. So small a cell can't hold a shallow, hydrogen-like state. A state with no unpaired electron is spin-restricted. Each method has its own state of each charge, which is the lowest that it found, except that one with a spread carrier has to be 0.7 eV lower to count, and one with a carrier trapped elsewhere 0.5 eV. Charges that weren't tried can be lower, as the film itself can trap further carriers. A bond is any contact within 0.45 Å of the covalent radii's sum that no third atom bridges at over 80°. Formation energies have the Fermi level at the method's own valence edge, and exchange atoms with tetragonal In and α-Ga. They leave out what the glass itself gained, where undoing the defect shows a gain. If the In held all the change, its formal valence would be the charge plus 3. An atom's spin or share is that in its Voronoi cell.", "charges_tried": ["+1", "0", "−1", "−2"], "site": "5 of 6", "place_angstrom": [6.18, 3.78, 1.15], "bonds_of_the_Ga_that_was_there_in_r2scan": "O at 1.84, O at 1.85, O at 1.86, O at 1.89 Å", "the_host_cells_atoms_by_number_of_bonds_in_r2scan": {"Ga": {"4": 17, "5": 22, "6": 3}, "O": {"2": 1, "3": 54, "4": 8}}, "structure_before_relaxing_made_from_the_r2scan_host": {"lattice_angstrom": [[10.882, 0.037, -0.084], [0.038, 10.499, -0.013], [-0.081, -0.012, 10.532]], "positions_angstrom": {"Ga1": [6.39, 2.27, 8.42], "Ga2": [7.03, 3.82, 4.78], "Ga3": [2.25, 4.35, 4.91], "Ga4": [0.13, 8.71, 8.74], "Ga5": [3.5, 2.39, 10.21], "Ga6": [4.71, 9.32, 2.86], "Ga7": [4.74, 5.57, 3.38], "Ga8": [6.81, 8.85, 5.44], "Ga9": [7.49, 9.39, 2.06], "Ga10": [9.65, 9.71, 4.56], "Ga11": [5.75, 0.45, 0.28], "Ga12": [3.3, 2.16, 6.96], "Ga13": [8.71, 1.4, 6.09], "Ga14": [9.72, 4.22, 1.78], "Ga15": [8.01, 6.52, 3.33], "Ga16": [10.08, 4.19, 5.67], "Ga17": [5.25, 7.58, 8.38], "Ga18": [0.63, 6.13, 3.08], "Ga19": [3.73, 9.44, 6.24], "Ga20": [4.33, 2.37, 3.46], "Ga21": [3.18, 7.29, 1.44], "Ga22": [5.77, 1.2, 5.47], "Ga23": [9.52, 2.74, 8.77], "Ga24": [3.07, 5.84, 9.56], "Ga25": [6.02, 7.25, 0.77], "Ga26": [4.87, 4.76, 6.8], "Ga27": [2.9, 10.19, 8.76], "Ga28": [0.58, 1.2, -0.06], "Ga29": [8.49, 0.08, 9.2], "Ga30": [8.65, 1.69, 1.49], "Ga31": [2.4, 0.4, 1.94], "Ga32": [0.32, 1.85, 3.88], "Ga33": [8.45, 7.88, 9.49], "Ga34": [7.88, 5.08, 9.71], "Ga35": [0.38, 5.89, -0.16], "Ga36": [10.35, 8.97, 1.28], "Ga37": [7.83, 6.4, 6.58], "Ga38": [0.29, 7.05, 6.09], "Ga39": [1.63, 9.01, 3.83], "Ga40": [1.24, 3.59, 8.26], "Ga41": [2.48, 4.13, 1.76], "O42": [3.3, 8.77, 4.62], "O43": [4.2, 0.75, 2.54], "O44": [6.68, 0.57, 9.2], "O45": [1.09, 10.23, 9.18], "O46": [3.31, 4.25, 0.1], "O47": [1.93, 6.86, 0.17], "O48": [5.47, 10.03, 6.07], "O49": [6.59, 7.87, 9.62], "O50": [7.78, 3.4, 8.97], "O51": [6.71, 4.86, 6.34], "O52": [6.95, 1.89, 6.66], "O53": [4.81, 3.92, 2.36], "O54": [4.06, 1.87, 5.28], "O55": [8.02, 7.46, 4.92], "O56": [10.19, 2.4, 2.28], "O57": [9.59, 5.05, 0.06], "O58": [0.23, 2.86, 9.76], "O59": [0.67, 10.34, 1.18], "O60": [6.36, 7.61, 6.83], "O61": [7.96, 3.42, 1.56], "O62": [9.43, 1.32, -0.16], "O63": [10.18, 0.94, 4.99], "O64": [4.86, 3.08, 7.71], "O65": [0.5, 3.53, 4.64], "O66": [2.97, 9.03, 2.12], "O67": [3.84, 8.72, 7.99], "O68": [7.64, 7.46, 1.82], "O69": [0.21, 8.63, 5.06], "O70": [11.5, 7.93, 2.47], "O71": [10.33, 7.66, 10.18], "O72": [4.34, 5.92, 8.11], "O73": [3.88, 0.43, 10.1], "O74": [8.68, 3.15, 5.12], "O75": [9.2, 9.07, 8.25], "O76": [1.01, 7.71, 7.57], "O77": [4.12, 4.98, 5.07], "O78": [0.69, 4.83, 1.65], "O79": [2.37, 3.75, 6.66], "O80": [9.24, 1.18, 7.84], "O81": [6.21, 2.33, 4.04], "O82": [9.22, -0.9, 2.78], "O83": [6.7, 5.23, 3.6], "O84": [2.81, 5.82, 2.65], "O85": [6.5, 5.37, 0.25], "O86": [10.45, 3.56, 7.34], "O87": [1.27, 6.02, 4.84], "O88": [5.7, 9.27, 1.15], "O89": [4.94, 7.18, 2.47], "O90": [2.6, 3.2, 3.38], "O91": [2.5, 2.25, 8.68], "O92": [1.51, 0.41, 3.61], "O93": [8.66, 9.34, 0.27], "O94": [6.35, 9.35, 3.68], "O95": [9.68, 5.94, 6.08], "O96": [2.8, 0.35, 7.02], "O97": [7.14, 0.73, 1.64], "O98": [4.34, 7.11, -0.1], "O99": [8.36, 6.29, 8.43], "O100": [9.62, 5.59, 3.08], "O101": [5.41, 2.44, 10.53], "O102": [2.17, 1.97, 0.94], "O103": [1.34, 5.28, 8.9], "O104": [8.18, 10.11, 5.59], "In105": [6.18, 3.78, 1.15]}}, "gap_in_hse06_ev": 3.75, "gap_in_r2scan_ev": 2.52, "levels": [{"charges": "+1/0", "above_valence_edge_in_hse06_ev": 1.16, "below_conduction_edge_in_hse06_ev": 2.59, "above_valence_edge_in_r2scan_ev": 0.5, "notes_on_hse06": ["Here a carrier lies mainly on the film's atoms beyond the defect's first neighbours at charge +1, in a trap that the film has anyway or that the defect made."]}, {"charges": "0/−1", "above_valence_edge_in_hse06_ev": null, "below_conduction_edge_in_hse06_ev": null, "notes_on_hse06": ["Here there is no value, as a carrier is spread over the cell at charge −1."]}, {"charges": "−1/−2", "above_valence_edge_in_hse06_ev": null, "below_conduction_edge_in_hse06_ev": null, "notes_on_hse06": ["Here there is no value, as a carrier is spread over the cell at charge −1."]}, {"charges": "0/−2", "above_valence_edge_in_hse06_ev": 4.58, "below_conduction_edge_in_hse06_ev": -0.82, "above_valence_edge_in_r2scan_ev": 3.67, "notes_on_hse06": ["Here it lies above the conduction edge, so charge −2 is at best metastable."]}], "vertical_levels": [{"from_charge": "−2", "to_charge": "−1", "above_valence_edge_in_hse06_ev": 1.9, "below_conduction_edge_in_hse06_ev": 1.86}], "states_in_hse06": [{"charge": "+1", "unpaired_electrons": 1, "carriers": "some trapped elsewhere in the film", "lowest_of_the_charges_tried_at_fermi_levels": "below 1.16 eV", "formation_energy_in_r2scan_ev": 0.51, "correction_included_in_hse06_ev": 0.26, "bonds_of_the_added_In": "O at 2.04, O at 2.05, O at 2.06, O at 2.12 Å", "atoms_with_most_spin": [{"atom": "O45", "spin": 0.52, "from_the_added_atom_angstrom": 7.1, "bonds": "Ga at 1.84, Ga at 1.85 Å"}, {"atom": "O59", "spin": 0.43, "from_the_added_atom_angstrom": 6.6, "bonds": "Ga at 1.92, Ga at 1.95, Ga at 2.09 Å"}], "other_minima": [{"uncorrected_energy_over_this_in_hse06_ev": 0.99, "unpaired_electrons": 1, "carriers": "on or beside the defect"}, {"uncorrected_energy_over_this_in_hse06_ev": 1.33, "unpaired_electrons": 1, "carriers": "on or beside the defect"}], "unpaired_electrons_tried_in_either_method": [1], "starts": {"HSE06": 3, "r²SCAN": 10}, "largest_force_ev_per_angstrom": 0.027, "relaxed_positions_of_atoms_that_moved_over_0.15_angstrom": {"Ga4": [0.07, 8.57, 8.63], "Ga10": [9.82, 10.0, 4.38], "Ga20": [4.18, 2.27, 3.55], "Ga27": [2.91, 10.05, 8.84], "Ga28": [0.42, 1.67, 0.49], "Ga30": [8.75, 1.46, 1.68], "Ga31": [2.63, 0.31, 1.62], "Ga32": [0.64, 2.0, 3.82], "Ga36": [10.38, 9.0, 1.09], "Ga38": [0.22, 7.15, 5.92], "Ga39": [1.69, 9.07, 3.7], "O42": [3.36, 8.91, 4.59], "O45": [1.1, 9.98, 9.22], "O53": [4.55, 3.83, 2.46], "O54": [4.01, 1.74, 5.33], "O56": [10.52, 2.34, 2.09], "O59": [0.84, 10.31, 0.74], "O61": [8.19, 3.24, 1.88], "O63": [10.38, 1.15, 4.95], "O65": [0.4, 3.73, 4.58], "O69": [0.22, 8.73, 4.88], "O70": [11.37, 8.0, 2.35], "O73": [3.67, 0.3, 10.34], "O76": [1.0, 7.74, 7.4], "O82": [9.27, -0.39, 2.57], "O83": [6.65, 5.15, 3.48], "O85": [6.63, 5.4, 0.38], "O87": [1.27, 6.17, 4.73], "O90": [2.42, 3.1, 3.51], "O92": [1.46, 0.38, 3.24], "O101": [5.31, 2.33, 10.43], "O102": [2.24, 2.11, 1.04], "O104": [8.33, 10.21, 5.44], "In105": [6.26, 3.62, 1.35]}}, {"charge": "0", "unpaired_electrons": 0, "lowest_of_the_charges_tried_at_fermi_levels": "above 1.16 eV", "formation_energy_in_r2scan_ev": 1.0, "bonds_of_the_added_In": "O at 2.01, O at 2.02, O at 2.04, O at 2.09 Å", "unpaired_electrons_tried_in_either_method": [0], "starts": {"HSE06": 2, "r²SCAN": 8}, "largest_force_ev_per_angstrom": 0.019, "relaxed_positions_of_atoms_that_moved_over_0.15_angstrom": {"Ga20": [4.2, 2.33, 3.53], "Ga30": [8.77, 1.6, 1.53], "O53": [4.57, 3.91, 2.48], "O61": [8.15, 3.35, 1.59], "O82": [9.24, -0.75, 2.73], "O85": [6.62, 5.46, 0.27], "O90": [2.44, 3.14, 3.45], "In105": [6.21, 3.75, 1.3]}}, {"charge": "−1", "unpaired_electrons": 1, "carriers": "some spread over the cell", "bonds_of_the_added_In": "O at 2.01, O at 2.04, O at 2.06, O at 2.10 Å", "atoms_with_most_spin": [{"atom": "In105", "spin": 0.03}], "unpaired_electrons_tried_in_either_method": [1], "starts": {"HSE06": 3, "r²SCAN": 13}, "largest_force_ev_per_angstrom": 0.012, "relaxed_positions_of_atoms_that_moved_over_0.15_angstrom": {"Ga10": [9.74, 9.87, 4.49], "Ga20": [4.2, 2.31, 3.53], "Ga30": [8.81, 1.54, 1.58], "Ga32": [0.48, 1.94, 3.9], "O53": [4.56, 3.88, 2.47], "O56": [10.38, 2.35, 2.26], "O61": [8.17, 3.31, 1.64], "O82": [9.24, -0.63, 2.7], "O83": [6.66, 5.15, 3.48], "O85": [6.63, 5.45, 0.31], "O90": [2.43, 3.12, 3.46], "In105": [6.23, 3.7, 1.31]}}, {"charge": "−2", "unpaired_electrons": 0, "carriers": "on or beside the defect", "formation_energy_in_r2scan_ev": 8.34, "correction_included_in_hse06_ev": 0.36, "bonds_of_the_added_In": "O at 2.09, O at 2.09, O at 2.28, O at 2.30, Ga at 2.57 Å", "other_minima": [{"uncorrected_energy_over_this_in_hse06_ev": -0.06, "unpaired_electrons": 0, "carriers": "some spread over the cell"}, {"uncorrected_energy_over_this_in_hse06_ev": 0.87, "unpaired_electrons": 2, "carriers": "some away from the defect"}], "unpaired_electrons_tried_in_either_method": [0, 2], "starts": {"HSE06": 3, "r²SCAN": 19}, "largest_force_ev_per_angstrom": 0.032, "relaxed_positions_of_atoms_that_moved_over_0.15_angstrom": {"Ga2": [7.13, 4.03, 4.57], "Ga6": [4.84, 9.57, 2.63], "Ga7": [4.66, 5.72, 3.45], "Ga9": [7.56, 9.35, 1.92], "Ga10": [9.4, 9.51, 4.58], "Ga11": [5.81, 0.45, 0.14], "Ga14": [9.76, 4.43, 2.03], "Ga18": [0.84, 6.31, 3.09], "Ga20": [4.31, 2.53, 3.5], "Ga21": [3.23, 7.45, 1.4], "Ga30": [8.47, 1.97, 1.24], "Ga32": [0.08, 1.83, 3.83], "Ga39": [1.46, 9.16, 4.01], "Ga41": [2.57, 4.28, 1.79], "O42": [3.01, 8.66, 4.77], "O43": [4.2, 0.91, 2.56], "O48": [5.33, 10.05, 5.81], "O52": [6.89, 1.79, 6.75], "O53": [4.8, 4.06, 2.42], "O55": [8.14, 7.61, 4.87], "O56": [10.03, 2.52, 2.24], "O61": [8.03, 4.5, 2.87], "O63": [9.98, 0.83, 4.86], "O66": [3.12, 9.19, 2.06], "O69": [0.07, 8.62, 5.15], "O70": [11.7, 8.13, 2.5], "O74": [8.61, 3.13, 5.26], "O79": [2.2, 3.68, 6.65], "O81": [6.18, 2.48, 4.1], "O82": [9.21, -1.07, 2.77], "O83": [6.4, 5.76, 4.08], "O84": [2.79, 5.98, 2.7], "O88": [5.76, 9.29, 1.0], "O89": [4.9, 7.16, 2.27], "O94": [6.37, 9.29, 3.54], "O98": [4.36, 7.19, -0.26], "O100": [9.89, 6.07, 3.01], "O101": [5.39, 2.39, 10.3], "O104": [8.02, 10.12, 5.62], "In105": [6.54, 3.67, 1.33]}}]}